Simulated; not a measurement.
{"formula": "Sr2NF", "space_group": "Fd-3m", "property": "point defect", "of": {"defect": "interstitial H"}, "method": {"name": "r²SCAN supercell at one k-point, searched from several starting structures in PBEsol, relaxed in VASP, given its energies by single points in our DFT code, corrected for its size, and set against HSE06's band edges", "program": "VASP 6.6.1 for the supercells' structures, with our DFT code for their energies, our DFT code for the band edges and the permittivity, and pydefect 0.10.1 for the correction", "known_error": "Hydrogen's levels were 0.07 eV from measured ones on average in eight semiconductors; formation energies were 0.5 eV off for Schottky and Frenkel pairs, nearly all in halides, and a like calculation of neutral oxygen vacancies was 0.8 eV off. All those tests but the oxygen vacancies' had VASP's energies for the supercells, and not our DFT code's. The cells weren't relaxed again in our DFT code, which would usually change the energies only slightly."}, "notes": ["Charges from +1 to −1 were calculated, in a supercell of 64 atoms whose images lie 10.6 Å apart. There, at one mean-value k-point, away from Γ, VASP relaxed eleven defect structures with PBEsol, and then, with r²SCAN, the best at each charge that the defect held. A relaxation stops, often at its first step in the second functional, once it is predicted to gain under 4 meV more in the first or 8 meV in the second, and that gain is counted. One that runs out of steps may have up to 50 meV left. The size correction (after Kumagai and Oba) uses a static permittivity of 21.", "Only its likeliest places were calculated, so a lower one may have been missed. Only the nearest neighbours are listed, so longer bonds may be left out. HSE06 often makes so wide a gap too narrow, by a few tenths of an eV or, in the widest, by over 2 eV, so levels may lie further from one edge or both than is given, and one just inside the true gap may be missed. The edges' error also passes into the formation energies of charged states, and of those with a shallow or localised carrier.", "The remaining notes are on the crystal's structure and ground state.", "The gap in r²SCAN is typically 20 to 30% too narrow, by our tests."], "caution": "Some of these results are doubtful; see the notes after them.", "values": {"host_band_gap_eV": 2.45, "stable_charges": [1, -1], "transition_levels": [{"charges": "+1/-1", "above_valence_band_eV": 1.45, "below_conduction_band_eV": 1.0}], "formation_energy_with_fermi_level_at_valence_band_top_eV": {"+1": -1.15, "-1": 1.74}, "formation_energy_with_fermi_level_in_mid_gap_eV": 0.07, "growth_for_these_energies": {"favours_the_defect": "most", "chemical_potentials_from_elements_at_0_K_eV": {"H": -0.84}, "in_equilibrium_with": ["N₂ gas at 1000 K and 1 bar", "solid SrF₂ from the Materials Project", "solid Sr₂NH from the Materials Project"]}}, "structure": {"origin_choice": 2, "cell": {"a": 10.644}, "sites": [["Sr", "32e", 0.2411, 0.2411, 0.2411], ["N", "16c", 0, 0, 0], ["F", "16d", 0.5, 0.5, 0.5]], "relaxed_in": "r²SCAN", "starting_structure": "a calculated one from the Open Quantum Materials Database"}, "ground_state": {"method": "r²SCAN", "program": "our DFT code", "energy_above_hull_meV_per_atom": 0, "magnetic_order": "none"}, "notes_on_the_results": {"notes": ["Aligned by the mean electrostatic potential, HSE06's valence-band top lies 0.51 eV below r²SCAN's, and its conduction-band bottom 0.18 eV above r²SCAN's, whose gap is 1.76 eV with the supercell's settings. Unless it is said below, a deep level stays put while those edges move, so its depth changes by that edge's shift.", "The formation energies and levels are from single points in our DFT code with r²SCAN, at the same k-point, on the structures that VASP relaxed: the perfect cell's and the defect's at charges of +1, 0 and −1. The elements' energies are our DFT code's too, as the chemical potentials are. The structures, the spins and the orbitals that decide which states count are VASP's. So are r²SCAN's own gap and band edges above.", "The level (+1/−1) takes more than one electron at once (negative U), and there the charge 0 lies 0.99 eV higher by a hydrogen-like estimate.", "At a charge of +1, it has 1 N at 1.02 Å. At a charge of −1, it has 4 Sr at 2.45 Å and 4 F at 2.84 Å.", "From H₂ gas at 1000 K and 1 bar, whatever else that would form, H⁺ costs −1.29 eV with the Fermi level at the valence-band top.", "F₂, H₂ and N₂ are taken as no richer than at 1000 K and 1 bar, and all else is at 0 K. Steam and hydrogen's other gaseous compounds are counted only as solids at 0 K, so in a crystal that hydrogen reduces easily the true formation energy is higher. With the Fermi level less than 1.15 eV above the valence-band top, or less than 0.71 eV below the conduction-band bottom, its energy is below zero, so it would form until it had pushed the Fermi level back.", "Another form of this crystal is 2 meV per atom lower, so this one may be unstable to a distortion that this supercell can't hold."]}, "run_times": {"this_property": ["Our DFT code, r²SCAN single point, 5 runs: from 6 s (16 atoms, 3×3×3 k-mesh) to 59 s (64 atoms, 1 k-point) on 4 vCPUs, summing to 2.2 min.", "Our DFT code, HSE06 single point with band energies (16 atoms, 3×3×3 k-mesh, bands at 2 k-points): 37 s on 16 vCPUs (AMD EPYC).", "Our DFT code, r²SCAN single point with band energies (16 atoms, 4×4×4 k-mesh, bands at 4 k-points): 9 s on 4 vCPUs (AMD EPYC).", "Our DFT code, r²SCAN DFPT Γ-point phonons, permittivity and Born charges with their ground state (16 atoms, 4×4×4 k-mesh, further k-points of its own for the field's response): 23 s on 16 vCPUs (AMD EPYC).", "pydefect, finite-size charge corrections, 15 runs: 2 to 4 s each on 4 vCPUs, summing to 37 s.", "Its runs, timed or not, include those on the perfect crystal, and any on an element, but not those behind its hull of competing phases."]}}